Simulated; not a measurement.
{"step": "CH2C(C)CH* → CH2CC* + CH*", "face": "RuAl(100)", "about": "Part of a network of reactions for the thermal atomic layer deposition of RuAl on itself. The slab was cut from the crystal at rev-vdW-DF2's lattice (a = 2.993 Å), and is 8.8 Å thick, with its lowest 57% of atoms held and Al outermost. In rev-vdW-DF2 it had the lowest surface energy of 8 endings of 5 low-index faces that aren't polar, each in its smallest cell, at chemical potentials midway between those of the film's equilibria with its two neighbouring solids. In rev-vdW-DF2's tests of this slab with Cl, CO and an adatom, a finer k-mesh than the energies' moved an energy of adsorption by up to 0.02 eV (0.9%), a wider cell (where the site was the same) by 0.02 eV (0.9%), and more held layers by 0.02 eV (1.2%), where the percentages are of those energies' mean size.", "method": "Plane-wave PAW DFT in our DFT code. rev-vdW-DF2 made the structures and vibrations, from starts that learned potentials proposed, and r²SCAN+rVV10, optB88-vdW and RPBE are single points on those structures. optB88-vdW is close kin to rev-vdW-DF2, so their agreement shows little, and RPBE has no dispersion, so it binds large fragments too weakly. A star marks what is adsorbed. Each fragment is alone in its cell on a clean face, where a film that grows is crowded and rough. Energies are electronic, with no zero-point energy unless they say so. The slab is Al48Ru36, with its lowest 48 atoms held, in a cell of 1.07 nm² by 25 Å, with a dipole correction. Its k-mesh is 2×2 shifted for structures and 3×3 for energies, which are extrapolated from a Gaussian smearing of 0.2 eV. Each energy had a search for lower electronic states. rev-vdW-DF2's also tested for a magnet, and the other methods have spin only where it found one. Wavenumbers are with the slab held still, so by the reduced mass the stretch of a bond to one of its atoms is too low, by up to about half where that atom is much the lighter. Reactants and products are each at their lowest found, and apart, from runs that aren't among those timed here. Atoms count as bonded within 1.22 times the sum of their covalent radii plus 0.1 Å, and hollows of different stacking aren't told apart.", "search": "The learned potential PET-MAD began 18 scans and 40 guesses with the bonds half made, and refined the lowest, which it also tried at 24 other places. Another learned potential climbed from 32 copies of the lowest tops. DFT tried 3 of the lowest paths, and a lower one may exist. Moves between sites and conformers are taken to be faster than the step. One calculator jumped between all these structures, which is the likely cause of any warning on its trajectory's energy.", "known_errors": ["Against 15 barriers of small molecules on Ru, Rh, Ir and NiAl, derived from measurements (three are those of functionals that match molecular beams, one of them RPBE), the mean absolute error was 0.41 eV (46% of the mean size) in rev-vdW-DF2, 0.50 (55%) in r²SCAN+rVV10, 0.35 (39%) in optB88-vdW and 0.16 (18%) in RPBE. On average rev-vdW-DF2 put the 7 from the gas 0.56 eV (77%) too low, the 5 splittings on the surface 0.29 eV (31%) too low and the 3 recombinations 0.28 eV (22%) too high. In rev-vdW-DF2, 29 differences between them of over 0.2 eV (0.87 on average) were 58% off, and 86% had the right sign. So rev-vdW-DF2 missed our pass mark (0.2 eV and 25%, with differences under 50% off and 85% right in sign). RPBE met it. Trends between faces are barely tested. No measured case had a halogen, a precursor or a large ligand, or was on Mo or a silicide.", "A random 162 steps were searched again on PET-MAD alone, about three times as hard and from another seed. In rev-vdW-DF2 its top was over 0.1 eV lower (about 14% of a typical barrier) in 24, and that much higher in 11. Only 10 of the lower ones were converged saddles that lead to the products, and those were at most 0.5 eV lower.", "As a test of the program alone, VASP made r²SCAN+rVV10 single points on the same structures for 1099 steps of smaller fragments without spin. Its barriers differed from our DFT code's by a mean 0.004 eV (0.6% of their mean size), and by at most 0.03."], "outcome": "The top is a saddle that was converged on DFT's forces, with a negative curvature along its mode. DFT relaxations from its two sides gave the structures before and after it. Those could stop at 0.05 eV/Å, so either may be a shelf and no true minimum.", "top_above_the_reactants_eV": {"rev-vdW-DF2": 1.28, "r²SCAN+rVV10": 1.2, "optB88-vdW": 1.32, "RPBE": 1.27, "range": "0.12 eV, 9% of their mean size (0.12 eV without RPBE)"}, "reaction_energy_eV": {"rev-vdW-DF2": 0.21, "r²SCAN+rVV10": 0.22, "optB88-vdW": 0.18, "RPBE": 0.1, "range": "0.12 eV, 68% of their mean size (0.04 eV without RPBE)", "signs": "agree"}, "rates": {"about": "By transition-state theory, at kT/h over the highest in free energy of the top and the two sides, with no tunnelling, diffusion or count of equivalent paths. Where two fragments meet, a constant is per site, and is to be multiplied by both coverages. The adsorbate's atoms vibrate harmonically on a rigid slab, with imaginary modes and those under 50 cm⁻¹ raised to that, which understates the entropy of what is loosely bound.", "°C": [200, 300, 400], "forward": {"rev-vdW-DF2_zero_point_change_to_the_top_eV": -0.12, "rev-vdW-DF2_prefactor_over_the_top_at_300_°C_per_s": "4.6e+13", "log10_rate_constant_per_s": {"rev-vdW-DF2": [1.2, 3.5, 5.1], "r²SCAN+rVV10": [2.0, 4.1, 5.7], "optB88-vdW": [0.7, 3.1, 4.7], "RPBE": [1.3, 3.5, 5.1], "range": [1.3, 1.0, 1.0], "range_without_RPBE": [1.3, 1.0, 1.0]}}, "backward": {"rev-vdW-DF2_zero_point_change_to_the_top_eV": 0.0, "rev-vdW-DF2_prefactor_over_the_top_at_300_°C_per_s": "1.6e+13", "log10_rate_constant_per_s": {"rev-vdW-DF2": [1.8, 3.8, 5.2], "r²SCAN+rVV10": [2.8, 4.6, 5.9], "optB88-vdW": [1.0, 3.1, 4.7], "RPBE": [0.7, 2.9, 4.5], "range": [2.1, 1.7, 1.4], "range_without_RPBE": [1.8, 1.5, 1.2]}}}, "in_rev-vdW-DF2": {"apart": {"CH2C(C)CH*": "C to 2 Al and 2 Ru; C to 1 Al (×2); C to 2 Al", "CH*": "C to 4 Al and 1 Ru", "CH2CC*": "C to 2 Al and 1 Ru; C to 2 Al; C to 1 Al"}, "along_the_path": {"before": {"eV_against_the_top_on_the_structures_mesh": -1.11, "parting_C2–C3_Å": 1.42, "bonded": "C to 2 Al and 1 Ru; C to 1 Al (×3)"}, "top": {"eV_against_the_top_on_the_structures_mesh": 0.0, "parting_C2–C3_Å": 2.18, "bonded": "C to 2 Al and 1 Ru; C to 1 Al (×2); C to 3 Al and 1 Ru"}, "after": {"eV_against_the_top_on_the_structures_mesh": -0.78, "parting_C2–C3_Å": 3.38, "bonded": "C to 2 Al and 1 Ru; C to 2 Al; C to 3 Al and 1 Ru; C to 1 Al"}}, "at_the_top": {"bonds_to_the_slab_Å": {"C1–Al(s)": [1.99, 2.07], "C1–Ru(s)": [2.37], "C2–Al(s)": [2.15], "C3–Al(s)": [1.96, 2.24, 2.33], "C3–Ru(s)": [2.33], "C5–Al(s)": [2.34]}, "own_bonds_Å": {"C1–C2": 1.37, "C3–H4": 1.1, "C2–C5": 1.38, "C5–H6": 1.09, "C5–H7": 1.1}, "bader_charge_e": -3.35, "bader_charges_e": {"C1": -1.31, "C2": -0.36, "C3": -1.51, "H4": 0.0, "C5": -0.23, "H6": 0.03, "H7": 0.02}, "work_function_eV": {"clean": 3.36, "with_it": 3.71}, "d_band_centre_of_the_bonded_atoms_when_clean_eV": -1.24, "largest_move_of_a_slab_atom_Å": 0.18, "wavenumbers_cm-1": "360i 129 156 250 269 311 373 453 522 550 624 688 766 808 1001 1077 1395 1521 2942 2995 3109", "structure_Å": "C1 0.00 0.00 1.03; C2 0.69 -0.94 1.74; C3 2.65 -1.50 0.98; H4 3.03 -2.00 1.88; C5 0.39 -2.09 2.44; H6 1.17 -2.72 2.88; H7 -0.63 -2.22 2.84; Ru(s) 0.33 -0.26 -1.31; Al(s) -0.09 1.77 0.12; Al(s) -1.75 -0.61 0.09; Al(s) 0.77 -2.39 0.15; Ru(s) 2.78 -1.89 -1.31; Al(s) 2.45 0.24 0.10; Al(s) 4.79 -1.41 0.05"}}, "run_times": ["a search for a fragment's poses with the learned potential PET-MAD (91 atoms): 434 s on 16 vCPUs (AMD EPYC).", "a search for a step's saddles with the learned potential PET-MAD (91 atoms): 465 s on 16 vCPUs (AMD EPYC).", "rev-vdW-DF2 search for a saddle and its ends in our DFT code, with the learned potential PET-MAD choosing the steps, 2 runs (91 atoms): 273 to 713 s each on 16 vCPUs (AMD EPYC).", "rev-vdW-DF2 relaxation of a slab in our DFT code (84 atoms): 28 s on 16 vCPUs (AMD EPYC).", "rev-vdW-DF2 single point on a slab in our DFT code, with a search for lower electronic states, 3 runs (84 to 91 atoms): 19 to 389 s each on 16 vCPUs (AMD EPYC).", "r²SCAN+rVV10 single point on a slab in our DFT code, with a search for lower electronic states, 2 runs (84 to 91 atoms): 89 to 182 s each on 16 vCPUs (AMD EPYC).", "optB88-vdW single point on a slab in our DFT code, with a search for lower electronic states, 2 runs (84 to 91 atoms): 42 to 58 s each on 16 vCPUs (AMD EPYC).", "RPBE single point on a slab in our DFT code, with a search for lower electronic states, 2 runs (84 to 91 atoms): 21 to 45 s each on 16 vCPUs (AMD EPYC).", "searches for saddles and their ends with a learned potential, and not DFT (91 atoms): 12 s on one shared H100.", "rev-vdW-DF2 force constants of an adsorbate by finite differences in our DFT code, 2 runs (91 atoms): 312 to 361 s each on 16 vCPUs (AMD EPYC)."]}